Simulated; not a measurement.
{"material": "amorphous SiO₂/largely crystalline HfO₂ with an oxide layer of 50% Dy and 50% Sr", "family": "dipole layers between amorphous silica and largely crystalline hafnia", "design": {"dopant": "Dy", "codopant": "Sr", "share": 50}, "added_cations_1e14_per_cm2": {"Dy": 3.63, "Sr": 3.63}, "method": "Learned potentials made this structure. NEP89 quenched the two films, and PET-MAD relaxed them, and then, with every mass set to 25 u, melted the middle of the stack at 5000 K, held it at 3200 K for 4.5 ps, cooled it to 1400 K in 9 ps and then to 100 K, and relaxed it. r²SCAN in our DFT code at 500 eV (PAW, Γ point, dipole correction) then relaxed it for up to 12 steps, towards 0.12 eV/Å. Atoms tagged 0 stayed where the potentials put them, and those tagged 2 moved as one body. The undoped stacks' and crystalline oxides' values were calculated beforehand in our DFT code, with the same PAW files. A threshold shift is the vacuum step of a blank, which is the same stack with a layer of HfO₂, less this stack's. The learned potential is poor for open 4f shells, so it melted Y in place of Dy, and only the DFT relaxation tells the two apart. There Dy is trivalent, with its 4f electrons held in the core, so their levels are left out of the gap.", "check_against_measurements": "This method missed its check: for six elements, differences between mean shifts were 0.32 V off, where 0.25 was allowed and predicting no change gives 0.44. That supports a large change's direction, and not its size. The other quantities are unchecked. Measured with Dy alone, in other stacks: about −0.25 V from a 1 nm cap, of which an unknown share reached the interface (Van Elshocht et al., Journal of Vacuum Science and Technology B 27, 209, 2009). Measured with Sr alone, in other stacks: the most negative of five caps of unknown dose (Kirsch et al., Applied Physics Letters, 2008), whose shifts were 0.25 to 0.6 V in size (Sivasubramani et al., VLSI Symposium 2007).", "limits": "There is no silicon channel, gate metal or fixed charge, and the layer was put at the interface by hand. The potentials have no explicit long-range electrostatics. PET-MAD's energies favour large dipoles more than r²SCAN's do, so it probably exaggerates differences between layers. The slab's free faces can set its gap. The melt's height is fixed by an assumed volume for each oxide, which the added thickness mostly repeats.", "note": "This is one small glass. Its step scatters from glass to glass by 0.6 to 1.2 V, depending on the layer, so only the mean of many is a prediction. A state's shares are as our DFT code divides it among the atoms, and another division would give other shares.", "caution": "Some of these results are doubtful; see the notes after them.", "zero_of_the_shifts": "The blank only adds HfO₂ to HfO₂, which should shift nothing, yet its vacuum step lies 0.26 ± 0.05 V from that of the stack with no layer, for an unknown cause. So the zero of these shifts is unsure by about that much, and those from the blank were mostly more negative than the measured ones.", "threshold_shift_of_all_cells_V": {"mean": -0.905, "standard_error": 0.085, "cells": 127, "mean_from_the_stack_with_no_layer": -0.65}, "r2SCAN": {"vacuum_step_hafnia_less_silica_eV": -0.207, "slab_gap_eV": 4.258, "highest_filled_state_shares": {"O": 0.95, "Si": 0.02, "Hf": 0.01, "Sr": 0.01, "Dy": 0.01}, "lowest_empty_state_shares": {"O": 0.69, "Si": 0.22, "Hf": 0.01, "Sr": 0.08, "Dy": 0.01}, "threshold_shift_V": -1.634, "largest_force_left_eV_per_angstrom": 0.098, "dopants": {"Dy": {"effective_coordination_number": 5.53, "oxygen_bond_angstrom": 2.262, "share_of_its_oxygens_on_Si": 0.4, "share_of_its_oxygens_on_Hf": 0.7}, "Sr": {"effective_coordination_number": 5.27, "oxygen_bond_angstrom": 2.534, "share_of_its_oxygens_on_Si": 0.68, "share_of_its_oxygens_on_Hf": 0.41}}, "Si_O_Si_bridges": 41, "oxygens_on_one_Si": 14, "O_O_bonds": 0}, "structure_from_the_learned_potentials": {"cell_angstrom": [10.5, 10.5, 30.0], "elements": "O Si O Si O O Si Si O Si O Si O O O O Si O O O O Si Si O O O Si O O O O O Si O O O O Si O O O O Si O O Si Si Si O O O Si O O Si O O O O O O Si Si O O O O O Si Si Si Si O Hf O O Hf O O O Hf Hf O O O Hf O Hf O Hf O O Hf O O O O Hf O O O O O Hf Hf O O Hf Hf O O Hf Hf O Hf O O Hf O O O O O O O O Hf O Hf O Hf O O O O O O Hf O O O Hf Hf Hf Sr O Sr O O Dy Dy O O Sr O O Dy Sr O O O Dy", "tags": "001110000111110001010111100110010101011101101011111100110110000000000011112222222112121111212222121111112121222222222121111222211122121211112111111111111111111111", "positions_angstrom": [[10.264, 2.8, 5.77], [2.263, 7.018, 7.314], [3.36, 7.479, 16.08], [7.244, 8.245, 16.233], [3.378, 8.847, 10.78], [3.798, 2.827, 8.559], [10.419, 5.594, 7.809], [8.931, 3.667, 6.278], [3.517, 6.931, 6.311], [5.583, 7.59, 13.766], [7.513, 2.624, 12.236], [7.88, 3.616, 13.522], [7.591, 5.038, 12.725], [4.968, 1.54, 10.406], [2.628, 7.058, 8.894], [5.298, 7.05, 8.135], [6.586, 6.3, 8.727], [8.23, 7.002, 15.936], [7.691, 7.498, 8.792], [8.758, 6.69, 11.016], [1.378, 5.684, 7.131], [0.428, 0.615, 12.66], [4.244, 9.508, 11.988], [9.349, 2.5, 10.308], [0.901, 10.411, 11.25], [4.754, 1.205, 6.618], [3.985, 2.627, 6.954], [5.69, 9.75, 11.324], [1.432, 1.941, 12.571], [5.816, 10.239, 8.588], [1.142, 0.468, 6.4], [4.311, 8.51, 13.272], [9.658, 3.0, 8.84], [2.924, 1.976, 14.772], [2.437, 2.69, 6.406], [8.09, 9.571, 16.67], [10.167, 6.987, 8.586], [7.355, 6.193, 11.666], [6.791, 3.288, 14.649], [6.317, 8.466, 14.908], [7.506, 3.908, 5.492], [1.125, 7.841, 10.768], [5.97, 0.362, 10.129], [3.308, 9.922, 7.71], [9.365, 0.909, 12.398], [5.055, 7.336, 6.548], [0.533, 9.241, 10.222], [9.047, 7.516, 9.648], [6.476, 5.722, 10.286], [9.379, 3.554, 14.12], [9.45, 9.023, 10.042], [3.843, 6.065, 15.589], [1.452, 8.335, 6.806], [1.031, 9.946, 8.806], [2.694, 7.339, 10.492], [7.54, 0.725, 10.35], [5.306, 8.948, 6.324], [2.829, 4.986, 14.908], [6.518, 7.318, 12.465], [5.923, 6.235, 5.682], [10.247, 4.506, 8.992], [1.723, 9.815, 7.385], [6.281, 4.722, 6.253], [6.855, 5.044, 7.743], [4.933, 3.802, 6.325], [8.547, 2.899, 7.661], [9.44, 5.187, 6.588], [0.447, 2.175, 8.255], [0.943, 2.064, 6.685], [4.836, 10.209, 7.282], [2.974, 1.792, 13.178], [8.402, 1.654, 11.332], [4.27, 2.636, 16.885], [0.533, 9.321, 18.9], [0.612, 6.371, 24.444], [0.607, 8.813, 24.506], [9.362, 2.425, 24.083], [2.358, 6.42, 22.486], [4.107, 6.37, 24.443], [2.359, 1.173, 22.502], [2.358, 7.666, 24.075], [4.258, 4.069, 18.378], [9.085, 5.163, 18.919], [9.358, 9.145, 22.693], [5.001, 6.206, 14.371], [5.861, 2.425, 24.084], [4.078, 0.442, 20.802], [5.957, 1.146, 20.361], [9.359, 0.026, 18.774], [2.49, 6.344, 20.332], [5.855, 6.424, 22.485], [3.007, 10.241, 16.176], [0.611, 5.008, 22.968], [2.359, 3.891, 22.686], [7.61, 8.813, 24.508], [0.609, 3.57, 24.502], [6.418, 8.018, 17.625], [9.359, 7.669, 24.076], [7.65, 2.481, 20.807], [0.701, 8.738, 16.955], [9.448, 7.86, 18.702], [5.666, 2.788, 19.25], [4.168, 5.127, 20.87], [9.272, 6.512, 20.3], [4.109, 10.26, 22.984], [0.58, 10.451, 20.804], [9.362, 6.421, 22.489], [10.059, 7.035, 16.642], [7.61, 10.261, 22.986], [5.86, 3.896, 22.689], [7.61, 1.128, 24.461], [2.36, 2.423, 24.084], [0.609, 10.26, 22.985], [9.363, 3.891, 22.684], [7.612, 5.007, 22.965], [0.612, 1.126, 24.46], [4.107, 8.811, 24.504], [9.32, 1.384, 20.341], [4.11, 1.125, 24.459], [2.754, 2.621, 18.926], [1.28, 7.862, 19.933], [0.529, 6.88, 14.935], [6.057, 10.448, 18.773], [5.86, 9.149, 22.696], [7.613, 3.57, 24.499], [5.86, 1.177, 22.502], [5.858, 7.667, 24.075], [2.544, 5.218, 18.681], [7.655, 9.244, 18.859], [7.671, 10.424, 20.795], [4.109, 5.007, 22.967], [2.358, 9.146, 22.693], [7.613, 5.252, 20.915], [9.36, 1.172, 22.503], [0.867, 2.53, 16.661], [7.607, 6.373, 24.439], [0.658, 10.288, 13.98], [2.208, 1.266, 20.337], [0.575, 5.396, 20.753], [0.519, 2.476, 20.377], [4.108, 3.568, 24.5], [7.506, 3.879, 19.375], [2.604, 1.518, 16.877], [5.765, 6.523, 20.365], [4.173, 9.0, 17.919], [3.345, 6.117, 11.212], [9.142, 1.305, 16.43], [8.914, 2.605, 18.568], [0.186, 5.198, 16.905], [1.866, 8.777, 15.062], [4.674, 3.498, 14.89], [5.984, 5.235, 18.857], [7.428, 7.724, 20.249], [4.575, 4.035, 10.622], [3.462, 0.332, 12.555], [3.921, 2.99, 12.704], [0.712, 4.472, 15.009], [2.658, 1.24, 9.922], [2.068, 0.164, 18.602], [4.635, 5.126, 16.641], [4.146, 7.563, 19.916], [0.566, 3.922, 18.66]]}, "structure_after_r2SCAN": {"cell_angstrom": [10.5, 10.5, 30.0], "elements": "O Si O Si O O Si Si O Si O Si O O O O Si O O O O Si Si O O O Si O O O O O Si O O O O Si O O O O Si O O Si Si Si O O O Si O O Si O O O O O O Si Si O O O O O Si Si Si Si O Hf O O Hf O O O Hf Hf O O O Hf O Hf O Hf O O Hf O O O O Hf O O O O O Hf Hf O O Hf Hf O O Hf Hf O Hf O O Hf O O O O O O O O Hf O Hf O Hf O O O O O O Hf O O O Hf Hf Hf Sr O Sr O O Dy Dy O O Sr O O Dy Sr O O O Dy", "tags": "001110000111110001010111100110010101011101101011111100110110000000000011112222222112121111212222121111112121222222222121111222211122121211112111111111111111111111", "positions_angstrom": [[10.264, 2.8, 5.77], [2.263, 7.018, 7.314], [3.324, 7.369, 15.931], [7.228, 8.13, 16.074], [3.368, 8.844, 10.709], [3.798, 2.827, 8.559], [10.419, 5.594, 7.809], [8.931, 3.667, 6.278], [3.517, 6.931, 6.311], [5.54, 7.555, 13.67], [7.461, 2.614, 12.168], [7.871, 3.587, 13.461], [7.534, 5.018, 12.7], [4.975, 1.551, 10.38], [2.628, 7.058, 8.894], [5.298, 7.05, 8.135], [6.586, 6.3, 8.727], [8.192, 6.897, 15.686], [7.691, 7.498, 8.792], [8.765, 6.658, 11.001], [1.378, 5.684, 7.131], [0.388, 0.616, 12.651], [4.221, 9.493, 11.927], [9.343, 2.495, 10.3], [0.88, 10.401, 11.251], [4.754, 1.205, 6.618], [3.985, 2.627, 6.954], [5.675, 9.758, 11.3], [1.395, 1.937, 12.539], [5.816, 10.239, 8.588], [1.142, 0.468, 6.4], [4.258, 8.467, 13.182], [9.658, 3.0, 8.84], [2.953, 1.899, 14.688], [2.437, 2.69, 6.406], [8.109, 9.428, 16.502], [10.167, 6.987, 8.586], [7.352, 6.181, 11.647], [6.839, 3.214, 14.621], [6.237, 8.443, 14.816], [7.506, 3.908, 5.492], [1.11, 7.839, 10.753], [5.97, 0.369, 10.115], [3.308, 9.922, 7.71], [9.325, 0.891, 12.37], [5.055, 7.336, 6.548], [0.518, 9.243, 10.216], [9.047, 7.509, 9.648], [6.473, 5.716, 10.269], [9.4, 3.514, 13.945], [9.438, 9.019, 10.036], [3.839, 5.965, 15.444], [1.452, 8.335, 6.806], [1.031, 9.946, 8.806], [2.676, 7.335, 10.486], [7.545, 0.707, 10.308], [5.306, 8.948, 6.324], [2.852, 4.89, 14.731], [6.514, 7.334, 12.388], [5.923, 6.235, 5.682], [10.247, 4.506, 8.992], [1.723, 9.815, 7.385], [6.281, 4.722, 6.253], [6.855, 5.044, 7.743], [4.933, 3.802, 6.325], [8.547, 2.899, 7.661], [9.44, 5.187, 6.588], [0.447, 2.175, 8.255], [0.943, 2.064, 6.685], [4.836, 10.209, 7.282], [2.948, 1.765, 13.109], [8.378, 1.644, 11.302], [4.3, 2.519, 16.759], [0.535, 9.168, 18.718], [0.616, 6.195, 24.223], [0.61, 8.637, 24.284], [9.365, 2.249, 23.862], [2.361, 6.244, 22.264], [4.111, 6.194, 24.221], [2.362, 0.997, 22.28], [2.361, 7.49, 23.853], [4.257, 3.959, 18.254], [9.091, 5.012, 18.718], [9.362, 8.969, 22.471], [5.002, 6.146, 14.237], [5.864, 2.249, 23.862], [4.081, 0.264, 20.574], [5.953, 0.994, 20.152], [9.376, -0.128, 18.572], [2.483, 6.195, 20.122], [5.859, 6.248, 22.263], [3.022, 10.143, 16.01], [0.614, 4.832, 22.746], [2.362, 3.715, 22.465], [7.613, 8.637, 24.286], [0.613, 3.394, 24.281], [6.429, 7.868, 17.468], [9.362, 7.493, 23.854], [7.659, 2.326, 20.6], [0.701, 8.613, 16.76], [9.446, 7.714, 18.492], [5.656, 2.649, 19.089], [4.17, 4.948, 20.619], [9.288, 6.348, 20.091], [4.112, 10.084, 22.762], [0.581, 10.283, 20.594], [9.365, 6.245, 22.267], [10.017, 6.946, 16.431], [7.614, 10.085, 22.764], [5.864, 3.72, 22.467], [7.614, 0.952, 24.239], [2.363, 2.247, 23.862], [0.612, 10.084, 22.763], [9.366, 3.715, 22.463], [7.616, 4.831, 22.744], [0.616, 0.95, 24.239], [4.11, 8.635, 24.282], [9.327, 1.236, 20.133], [4.114, 0.949, 24.238], [2.766, 2.484, 18.77], [1.23, 7.688, 19.766], [0.509, 6.779, 14.727], [6.074, 10.318, 18.558], [5.864, 8.973, 22.475], [7.616, 3.394, 24.277], [5.863, 1.001, 22.28], [5.862, 7.491, 23.853], [2.514, 5.079, 18.468], [7.67, 9.105, 18.69], [7.675, 10.262, 20.576], [4.112, 4.831, 22.746], [2.361, 8.97, 22.471], [7.616, 5.091, 20.697], [9.363, 0.996, 22.281], [0.89, 2.424, 16.525], [7.611, 6.197, 24.217], [0.599, 10.302, 13.98], [2.206, 1.11, 20.145], [0.582, 5.211, 20.538], [0.517, 2.311, 20.169], [4.112, 3.392, 24.278], [7.512, 3.718, 19.164], [2.613, 1.413, 16.754], [5.786, 6.373, 20.153], [4.188, 8.884, 17.747], [3.298, 6.115, 11.228], [9.186, 1.188, 16.246], [8.927, 2.452, 18.359], [0.164, 5.126, 16.712], [1.866, 8.698, 14.92], [4.699, 3.405, 14.816], [6.01, 5.093, 18.645], [7.446, 7.57, 20.058], [4.574, 4.048, 10.619], [3.409, 0.307, 12.461], [3.899, 2.946, 12.617], [0.722, 4.47, 14.805], [2.64, 1.264, 9.939], [2.058, 0.02, 18.406], [4.623, 5.025, 16.494], [4.148, 7.402, 19.718], [0.558, 3.787, 18.46]]}, "notes_on_the_results": {"known_limit": "Where our DFT code holds a lanthanide's 4f shell in the core, it uses pslibrary's PAW files with an added f projector. That projector was set by agreement with VASP, so a repeat in VASP isn't wholly independent. "}, "run_times": ["melt and quench of 2 cells with the learned potential PET-MAD, 64 runs (162 atoms): 2,756 to 5,917 s each on 4 vCPUs (AMD EPYC, Intel Xeon).", "r²SCAN relaxation in our DFT code, 128 runs (162 atoms): 117 to 657 s each on 16 vCPUs (AMD EPYC, Intel Xeon).", "HSE06 single point in our DFT code, 3 runs (162 atoms): 577 to 1,061 s each on 16 vCPUs (AMD EPYC, Intel Xeon)."]}